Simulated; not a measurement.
{"formula": "ZnFeGe2O6", "space_group": "P2_1/c", "property": "effective masses", "method": {"name": "r²SCAN+U without spin–orbit coupling or phonons, as the bare bands' conductivity masses, averaged over each edge's carriers at 300 K", "program": "The DFT code and BoltzTraP2 26.3.1"}, "notes": ["A carrier's mass is the harmonic mean over directions.", "The distance to the next band is the least at one k-point, among the states within 0.1 eV of the edge.", "The moments are held in their order, which a real crystal may have lost at 300 K. Another order, even of nearly the same energy, can halve or double a heavy mass.", "Values are capped at 50 mₑ. A heavier mass is only rough, and the interpolation's noise can make it far too light.", "These masses can depend strongly on the U, and with the same U two codes differed by a quarter in one of our tests. Real carriers in such a crystal may hop as small polarons, which are left out.", "Coordinates of k are in the reciprocal axes of the conventional cell.", "The remaining notes are on the crystal's structure and ground state.", "In our tests on oxides, the gap in r²SCAN with a U missed measured ones by 0.5 eV on average, and was about as often too wide as too narrow.", "r²SCAN+U can choose the wrong magnetic order, or give one to a crystal that really has none."], "caution": "Some of these results are doubtful; see the notes after them.", "values": {"electron_mass_mₑ": 0.34, "electron_masses_by_direction_mₑ": {"at 23° from c": 0.31, "at 4° from [101]": 0.35, "along b": 0.36}, "electron_density_of_states_mass_mₑ": 0.34, "effective_density_of_conduction_states_at_300_K_per_cm3": 4.9e+18, "conduction_bottom_at": "Γ", "distance_to_the_next_conduction_band_of_its_spin_eV": 1.78, "hole_mass_mₑ": "over 50", "hole_masses_by_direction_mₑ": {"along c": 33, "along b": "over 50", "normal to the bc plane": "over 50"}, "hole_density_of_states_mass_mₑ": 20, "effective_density_of_valence_states_at_300_K_per_cm3": 2.3e+21, "valence_top_at": "zone-boundary point k = (0.5, 0.5, 0)", "distance_to_the_next_valence_band_of_its_spin_eV": 0.0}, "structure": {"cell": {"a": 9.703, "b": 9.204, "c": 5.431, "beta": 103.61}, "sites": [["Zn", "4e", 0.2437, 0.002, 0.4589], ["Fe", "4e", 0.2475, 0.6546, 0.4662], ["Ge", "4e", 0.058, 0.1647, 0.8155], ["Ge", "4e", 0.4522, 0.1587, 0.2555], ["O", "4e", 0.1108, 0.1827, 0.1534], ["O", "4e", 0.1278, 0.6663, 0.7587], ["O", "4e", 0.1416, 0.0147, 0.7282], ["O", "4e", 0.364, 0.6604, 0.1811], ["O", "4e", 0.3691, 0.5087, 0.7111], ["O", "4e", 0.3813, 0.2153, 0.514]], "relaxed_in": "r²SCAN+U (U = 2.5 eV on Fe)", "starting_structure": "a calculated one from the Materials Project"}, "ground_state": {"method": "r²SCAN+U", "program": "dft", "energy_above_hull_meV_per_atom": 29, "magnetic_order": "antiferromagnetic"}, "notes_on_the_results": {"notes": ["The valence band comes within 0.02 eV of its top at Γ too.", "Holes, whose edge lies at the zone-boundary point k = (0.5, 0.5, 0): 33.2 mₑ along c, 430 along b and 1500 normal to the bc plane, with a harmonic mean of 90. Their band comes within 0.02 eV of that edge at Γ, where the gap counts as direct. Their density-of-states mass, with all bands and valleys, is 20.4 mₑ. At the edge's own wavevector, the next band of its spin lies 0.14 eV lower. Among the states within 0.1 eV of the edge, that vertical distance falls to zero."], "on_the_method": {"known_error": "We have no test on magnets or on bands as narrow as its holes', whose masses depend strongly on the functional and the U, and whose real carriers often hop as small polarons."}}, "run_times": {"this_property": ["r²SCAN+U single point with band energies, 6 runs (40 atoms, 84 k-points, spin-polarised): from 3.5 min (bands at 52 k-points) to 9.8 min (bands at 320 k-points) on 16 vCPUs, summing to 36 min.", "BoltzTraP2, band interpolation and Boltzmann transport (40 atoms, 6 bands, 289 irreducible k-points): 14 s on 4 vCPUs (AMD EPYC).", "Together these used 9.7 vCPU-hours."]}}